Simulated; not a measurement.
{"material": "amorphous SiO₂/largely crystalline HfO₂ with an oxide layer of 75% V and 25% Zr", "family": "dipole layers between amorphous silica and largely crystalline hafnia", "design": {"dopant": "Zr", "codopant": "V", "share": 75}, "added_cations_1e14_per_cm2": {"V": 5.44, "Zr": 1.81}, "method": "Learned potentials made this structure. NEP89 quenched the two films, and PET-MAD relaxed them, and then, with every mass set to 25 u, melted the middle of the stack at 5000 K, held it at 3200 K for 4.5 ps, cooled it to 1400 K in 9 ps and then to 100 K, and relaxed it. r²SCAN at 500 eV (PAW, Γ point, dipole correction) then relaxed it for up to 12 steps, towards 0.12 eV/Å. Atoms tagged 0 stayed where the potentials put them, and those tagged 2 moved as one body. The undoped stacks' and crystalline oxides' values were calculated beforehand in the DFT code, with the same PAW files. A threshold shift is the vacuum step of a blank, which is the same stack with a layer of HfO₂, less this stack's.", "check_against_measurements": "This method missed its check: for six elements, differences between mean shifts were 0.32 V off, where 0.25 was allowed and predicting no change gives 0.44. That supports a large change's direction, and not its size. The other quantities are unchecked. No measured shift was compared for V. No measured shift was compared for Zr.", "limits": "There is no silicon channel, gate metal or fixed charge, and the layer was put at the interface by hand. The potentials have no explicit long-range electrostatics. PET-MAD's energies favour large dipoles more than r²SCAN's do, so it probably exaggerates differences between layers. The slab's free faces can set its gap. The melt's height is fixed by an assumed volume for each oxide, which the added thickness mostly repeats.", "note": "This is one small glass. Its step scatters from glass to glass by 0.6 to 1.2 V, depending on the layer, so only the mean of many is a prediction. A state's shares are as the DFT code divides it among the atoms, and another division would give other shares.", "zero_of_the_shifts": "The blank only adds HfO₂ to HfO₂, which should shift nothing, yet its vacuum step lies 0.26 ± 0.05 V from that of the stack with no layer, for an unknown cause. So the zero of these shifts is unsure by about that much, and those from the blank were mostly more negative than the measured ones. This layer's mean shift is negative from the blank and positive from the stack with no layer, so the calculation doesn't show which way it moves a threshold.", "threshold_shift_of_all_cells_V": {"mean": -0.141, "standard_error": 0.065, "cells": 125, "mean_from_the_stack_with_no_layer": 0.126}, "r2SCAN": {"vacuum_step_hafnia_less_silica_eV": -0.897, "slab_gap_eV": 1.834, "highest_filled_state_shares": {"O": 0.95, "Si": 0.0, "Hf": 0.05, "V": 0.0, "Zr": 0.0}, "lowest_empty_state_shares": {"O": 0.21, "Si": 0.01, "Hf": 0.0, "V": 0.78, "Zr": 0.0}, "threshold_shift_V": -0.944, "largest_force_left_eV_per_angstrom": 0.116, "dopants": {"V": {"effective_coordination_number": 3.92, "oxygen_bond_angstrom": 1.717, "share_of_its_oxygens_on_Si": 0.18, "share_of_its_oxygens_on_Hf": 0.36}, "Zr": {"effective_coordination_number": 5.07, "oxygen_bond_angstrom": 2.062, "share_of_its_oxygens_on_Si": 0.09, "share_of_its_oxygens_on_Hf": 0.36}}, "Si_O_Si_bridges": 45, "oxygens_on_one_Si": 6, "O_O_bonds": 0}, "structure_from_the_learned_potentials": {"cell_angstrom": [10.5, 10.5, 30.0], "elements": "O Si O Si O O Si Si O Si O Si O O O O Si O O O O Si Si O O O Si O O O O O Si O O O O Si O O O O Si O O Si Si Si O O O Si O O Si O O O O O O Si Si O O O O O Si Si Si Si O Hf O O Hf O O O Hf Hf O O O Hf O Hf O Hf O O Hf O O O O Hf O O O O O Hf Hf O O Hf Hf O O Hf Hf O Hf O O Hf O O O O O O O O Hf O Hf O Hf O O O O O O Hf O O O Hf Hf Hf O O V V V O O O O O V O O V O O O O O V Zr O Zr O O O O", "tags": "001110000111110001010111100110010101011101101011111100110110000000000011112222222112121111212222121111112121222222222121111222211122121211112111111111111111111111111111111", "positions_angstrom": [[10.264, 2.8, 5.484], [2.263, 7.018, 7.028], [1.986, 4.07, 12.765], [7.287, 0.43, 12.253], [4.218, 7.205, 10.695], [3.798, 2.827, 8.273], [10.419, 5.594, 7.524], [8.931, 3.667, 5.992], [3.517, 6.931, 6.025], [4.881, 6.996, 12.161], [2.722, 1.698, 10.53], [3.943, 2.571, 9.884], [7.583, 4.25, 11.592], [4.725, 9.791, 10.629], [2.628, 7.058, 8.608], [5.298, 7.05, 7.849], [6.586, 6.3, 8.441], [8.062, 9.926, 13.26], [7.691, 7.498, 8.506], [8.711, 6.502, 10.671], [1.378, 5.684, 6.845], [7.836, 9.652, 14.848], [4.554, 9.875, 12.247], [9.007, 2.549, 9.953], [0.724, 0.16, 11.073], [4.754, 1.205, 6.332], [3.985, 2.627, 6.669], [7.21, 0.016, 10.662], [7.823, 0.45, 15.783], [5.816, 10.239, 8.302], [1.142, 0.468, 6.114], [4.676, 8.402, 12.926], [9.658, 3.0, 8.554], [3.069, 10.414, 12.494], [2.437, 2.69, 6.12], [8.006, 5.795, 16.604], [10.167, 6.987, 8.3], [7.335, 5.759, 11.139], [5.349, 1.763, 10.008], [5.72, 0.395, 12.769], [7.506, 3.908, 5.206], [1.729, 8.372, 10.597], [5.808, 0.204, 9.846], [3.308, 9.922, 7.424], [10.041, 3.709, 12.039], [5.055, 7.336, 6.262], [0.66, 9.446, 10.008], [9.058, 7.471, 9.396], [6.353, 5.638, 9.865], [8.049, 1.85, 12.323], [9.648, 8.851, 9.974], [3.029, 4.814, 11.814], [1.452, 8.335, 6.52], [1.031, 9.946, 8.52], [2.676, 7.135, 10.186], [3.96, 3.899, 10.827], [5.306, 8.948, 6.038], [2.138, 5.768, 10.853], [6.463, 6.63, 12.198], [5.923, 6.235, 5.396], [10.247, 4.506, 8.706], [1.723, 9.815, 7.099], [6.281, 4.722, 5.967], [6.855, 5.044, 7.457], [4.933, 3.802, 6.039], [8.547, 2.899, 7.375], [9.44, 5.187, 6.302], [0.447, 2.175, 7.969], [0.943, 2.064, 6.399], [4.836, 10.209, 6.996], [2.005, 0.882, 11.744], [8.676, 3.066, 11.468], [0.295, 2.631, 20.894], [0.787, 9.086, 19.356], [0.593, 6.373, 24.73], [0.588, 8.815, 24.792], [9.342, 2.427, 24.369], [2.338, 6.422, 22.772], [4.088, 6.372, 24.729], [2.34, 1.175, 22.788], [2.339, 7.668, 24.361], [4.25, 4.237, 19.12], [6.926, 2.781, 17.96], [9.339, 9.147, 22.979], [7.191, 8.284, 17.545], [5.842, 2.427, 24.37], [4.268, 10.453, 21.063], [5.884, 1.268, 20.718], [8.988, 5.035, 14.074], [2.208, 6.372, 20.622], [5.836, 6.426, 22.771], [4.171, 5.743, 20.966], [0.592, 5.009, 23.254], [2.34, 3.893, 22.972], [7.59, 8.815, 24.794], [0.59, 3.571, 24.788], [7.586, 10.464, 21.153], [9.339, 7.671, 24.362], [4.457, 9.064, 17.194], [7.7, 7.792, 20.858], [6.037, 5.26, 19.132], [5.485, 8.176, 19.681], [7.563, 2.541, 20.726], [9.367, 6.639, 20.662], [4.09, 10.261, 23.27], [0.238, 10.349, 20.768], [9.342, 6.423, 22.775], [0.523, 3.898, 19.48], [7.591, 10.263, 23.272], [5.841, 3.897, 22.975], [7.591, 1.129, 24.747], [2.34, 2.424, 24.37], [0.59, 10.261, 23.27], [9.344, 3.893, 22.97], [7.593, 5.009, 23.251], [0.593, 1.128, 24.746], [4.088, 8.813, 24.79], [9.334, 1.342, 20.589], [4.091, 1.127, 24.745], [4.114, 4.108, 17.17], [6.323, 4.409, 14.951], [9.385, 2.735, 18.812], [2.464, 4.371, 19.939], [5.841, 9.151, 22.982], [7.593, 3.572, 24.784], [5.84, 1.179, 22.788], [5.839, 7.669, 24.361], [2.683, 8.22, 19.705], [7.446, 9.243, 19.444], [5.344, 6.696, 16.134], [4.09, 5.009, 23.253], [2.339, 9.148, 22.979], [4.74, 2.658, 20.019], [9.341, 1.174, 22.789], [0.493, 5.276, 21.133], [7.588, 6.374, 24.725], [0.808, 8.268, 17.242], [8.385, 1.628, 17.267], [0.067, 6.004, 16.336], [10.481, 0.88, 17.031], [4.089, 3.57, 24.786], [7.712, 3.978, 19.326], [4.096, 9.607, 19.234], [6.037, 6.561, 20.706], [9.36, 5.275, 19.14], [0.871, 3.739, 14.884], [5.757, 8.259, 16.503], [0.166, 4.708, 13.373], [2.082, 2.675, 14.341], [3.654, 3.29, 14.453], [4.047, 5.721, 12.808], [1.44, 1.67, 13.044], [2.748, 6.256, 15.851], [8.672, 0.263, 18.836], [7.973, 4.576, 15.392], [0.528, 6.205, 13.072], [1.607, 6.055, 18.521], [1.56, 1.248, 17.292], [5.923, 0.126, 19.029], [2.238, 0.008, 18.445], [6.331, 8.982, 15.038], [2.236, 1.471, 15.684], [8.717, 3.175, 15.944], [1.483, 6.665, 16.926], [4.388, 4.946, 15.484], [1.573, 2.736, 18.049], [9.171, 7.45, 16.951], [7.654, 5.256, 21.13], [0.583, 7.705, 20.818], [9.371, 8.138, 18.96], [8.922, 8.573, 15.382]]}, "structure_after_r2SCAN": {"cell_angstrom": [10.5, 10.5, 30.0], "elements": "O Si O Si O O Si Si O Si O Si O O O O Si O O O O Si Si O O O Si O O O O O Si O O O O Si O O O O Si O O Si Si Si O O O Si O O Si O O O O O O Si Si O O O O O Si Si Si Si O Hf O O Hf O O O Hf Hf O O O Hf O Hf O Hf O O Hf O O O O Hf O O O O O Hf Hf O O Hf Hf O O Hf Hf O Hf O O Hf O O O O O O O O Hf O Hf O Hf O O O O O O Hf O O O Hf Hf Hf O O V V V O O O O O V O O V O O O O O V Zr O Zr O O O O", "tags": "001110000111110001010111100110010101011101101011111100110110000000000011112222222112121111212222121111112121222222222121111222211122121211112111111111111111111111111111111", "positions_angstrom": [[10.264, 2.8, 5.484], [2.263, 7.018, 7.028], [2.065, 4.016, 12.715], [7.381, 0.413, 12.215], [4.245, 7.227, 10.693], [3.798, 2.827, 8.273], [10.419, 5.594, 7.524], [8.931, 3.667, 5.992], [3.517, 6.931, 6.025], [4.919, 6.997, 12.152], [2.786, 1.681, 10.538], [3.986, 2.561, 9.874], [7.635, 4.256, 11.598], [4.802, 9.778, 10.641], [2.628, 7.058, 8.608], [5.298, 7.05, 7.849], [6.586, 6.3, 8.441], [8.211, 9.884, 13.15], [7.691, 7.498, 8.506], [8.732, 6.502, 10.656], [1.378, 5.684, 6.845], [8.043, 9.586, 14.745], [4.635, 9.866, 12.257], [9.004, 2.54, 9.943], [0.786, 0.147, 11.077], [4.754, 1.205, 6.332], [3.985, 2.627, 6.669], [7.275, 0.026, 10.62], [8.089, 0.383, 15.673], [5.816, 10.239, 8.302], [1.142, 0.468, 6.114], [4.721, 8.391, 12.936], [9.658, 3.0, 8.554], [3.156, 10.421, 12.499], [2.437, 2.69, 6.12], [8.154, 5.748, 16.564], [10.167, 6.987, 8.3], [7.367, 5.757, 11.134], [5.395, 1.764, 9.994], [5.825, 0.363, 12.764], [7.506, 3.908, 5.206], [1.743, 8.356, 10.596], [5.854, 0.21, 9.84], [3.308, 9.922, 7.424], [10.113, 3.677, 11.988], [5.055, 7.336, 6.262], [0.681, 9.438, 10.011], [9.065, 7.481, 9.39], [6.374, 5.634, 9.866], [8.104, 1.85, 12.322], [9.664, 8.855, 9.975], [3.097, 4.798, 11.785], [1.452, 8.335, 6.52], [1.031, 9.946, 8.52], [2.704, 7.132, 10.184], [4.03, 3.894, 10.801], [5.306, 8.948, 6.038], [2.194, 5.754, 10.841], [6.502, 6.637, 12.188], [5.923, 6.235, 5.396], [10.247, 4.506, 8.706], [1.723, 9.815, 7.099], [6.281, 4.722, 5.967], [6.855, 5.044, 7.457], [4.933, 3.802, 6.039], [8.547, 2.899, 7.375], [9.44, 5.187, 6.302], [0.447, 2.175, 7.969], [0.943, 2.064, 6.399], [4.836, 10.209, 6.996], [2.07, 0.862, 11.746], [8.72, 3.066, 11.461], [0.431, 2.504, 20.863], [0.938, 8.966, 19.297], [0.727, 6.236, 24.674], [0.722, 8.678, 24.735], [9.476, 2.29, 24.313], [2.472, 6.286, 22.715], [4.222, 6.235, 24.672], [2.474, 1.038, 22.731], [2.472, 7.532, 24.304], [4.389, 4.145, 19.097], [7.075, 2.651, 17.91], [9.473, 9.01, 22.922], [7.354, 8.245, 17.428], [5.975, 2.29, 24.313], [4.415, 10.313, 20.998], [6.02, 1.144, 20.664], [9.112, 4.95, 14.05], [2.348, 6.261, 20.576], [5.97, 6.29, 22.714], [4.316, 5.623, 20.885], [0.726, 4.873, 23.197], [2.473, 3.756, 22.916], [7.724, 8.678, 24.737], [0.724, 3.435, 24.732], [7.713, 10.328, 21.093], [9.473, 7.534, 24.306], [4.633, 8.972, 17.11], [7.841, 7.66, 20.786], [6.193, 5.144, 19.08], [5.641, 8.041, 19.594], [7.701, 2.408, 20.676], [9.509, 6.514, 20.605], [4.224, 10.125, 23.213], [0.374, 10.224, 20.688], [9.476, 6.286, 22.718], [0.66, 3.763, 19.458], [7.725, 10.126, 23.216], [5.975, 3.761, 22.918], [7.725, 0.993, 24.69], [2.474, 2.288, 24.313], [0.724, 10.125, 23.214], [9.477, 3.756, 22.914], [7.727, 4.872, 23.195], [0.727, 0.991, 24.69], [4.222, 8.676, 24.734], [9.468, 1.218, 20.544], [4.225, 0.99, 24.689], [4.259, 4.057, 17.133], [6.494, 4.244, 14.964], [9.535, 2.61, 18.772], [2.594, 4.267, 19.894], [5.975, 9.014, 22.926], [7.727, 3.435, 24.728], [5.974, 1.042, 22.731], [5.973, 7.532, 24.304], [2.838, 8.096, 19.659], [7.581, 9.124, 19.387], [5.533, 6.637, 15.964], [4.223, 4.872, 23.196], [2.473, 9.011, 22.922], [4.891, 2.555, 19.956], [9.475, 1.037, 22.732], [0.625, 5.165, 21.073], [7.722, 6.238, 24.668], [0.967, 8.185, 17.173], [8.547, 1.528, 17.23], [0.218, 5.932, 16.274], [10.649, 0.732, 17.038], [4.223, 3.433, 24.729], [7.85, 3.852, 19.284], [4.251, 9.473, 19.173], [6.182, 6.439, 20.651], [9.496, 5.149, 19.086], [0.987, 3.728, 14.861], [5.929, 8.199, 16.384], [0.277, 4.659, 13.324], [2.184, 2.647, 14.325], [3.765, 3.252, 14.391], [4.107, 5.703, 12.779], [1.498, 1.65, 13.045], [2.92, 6.177, 15.79], [8.797, 0.152, 18.78], [8.134, 4.487, 15.394], [0.612, 6.164, 13.025], [1.792, 5.974, 18.442], [1.726, 1.13, 17.254], [6.062, 0.017, 18.976], [2.41, -0.11, 18.384], [6.513, 8.975, 14.951], [2.361, 1.43, 15.636], [8.935, 3.132, 15.98], [1.646, 6.58, 16.856], [4.558, 4.858, 15.446], [1.726, 2.609, 18.023], [9.337, 7.398, 16.865], [7.795, 5.13, 21.074], [0.722, 7.587, 20.75], [9.514, 8.031, 18.892], [9.102, 8.458, 15.242]]}, "run_times": ["melt and quench of 2 cells with the learned potential PET-MAD, 64 runs (171 atoms): 2,370 to 6,006 s each on 4 vCPUs (AMD EPYC, Intel Xeon).", "r²SCAN relaxation, 128 runs (171 atoms): 114 to 1,258 s each on 16 vCPUs (AMD EPYC, Intel Xeon).", "HSE06 single point, 3 runs (171 atoms): 1,173 to 1,382 s each on 16 vCPUs (Intel Xeon)."]}